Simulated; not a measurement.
{"material": "amorphous SiO₂/largely crystalline HfO₂ with an oxide layer of 50% Po and 50% Ti", "family": "dipole layers between amorphous silica and largely crystalline hafnia", "design": {"dopant": "Po", "codopant": "Ti", "share": 50}, "added_cations_1e14_per_cm2": {"Po": 3.63, "Ti": 3.63}, "method": "Learned potentials made this structure. NEP89 quenched the two films, and PET-MAD relaxed them, and then, with every mass set to 25 u, melted the middle of the stack at 5000 K, held it at 3200 K for 4.5 ps, cooled it to 1400 K in 9 ps and then to 100 K, and relaxed it. r²SCAN at 500 eV (PAW, Γ point, dipole correction) then relaxed it for up to 12 steps, towards 0.12 eV/Å. Atoms tagged 0 stayed where the potentials put them, and those tagged 2 moved as one body. The undoped stacks' and crystalline oxides' values were calculated beforehand in the DFT code, with the same PAW files. A threshold shift is the vacuum step of a blank, which is the same stack with a layer of HfO₂, less this stack's.", "check_against_measurements": "This method missed its check: for six elements, differences between mean shifts were 0.32 V off, where 0.25 was allowed and predicting no change gives 0.44. That supports a large change's direction, and not its size. The other quantities are unchecked. No measured shift was compared for Po. Measured with Ti alone, in other stacks: about +0.25 V for 1 nm of its oxide (Maeng et al., Applied Physics Letters 96, 082905, 2010).", "limits": "There is no silicon channel, gate metal or fixed charge, and the layer was put at the interface by hand. The potentials have no explicit long-range electrostatics. PET-MAD's energies favour large dipoles more than r²SCAN's do, so it probably exaggerates differences between layers. The slab's free faces can set its gap. The melt's height is fixed by an assumed volume for each oxide, which the added thickness mostly repeats.", "note": "This is one small glass. Its step scatters from glass to glass by 0.6 to 1.2 V, depending on the layer, so only the mean of many is a prediction. A state's shares are as the DFT code divides it among the atoms, and another division would give other shares.", "zero_of_the_shifts": "The blank only adds HfO₂ to HfO₂, which should shift nothing, yet its vacuum step lies 0.26 ± 0.05 V from that of the stack with no layer, for an unknown cause. So the zero of these shifts is unsure by about that much, and those from the blank were mostly more negative than the measured ones.", "threshold_shift_of_all_cells_V": {"mean": -0.823, "standard_error": 0.069, "cells": 125, "mean_from_the_stack_with_no_layer": -0.55}, "r2SCAN": {"vacuum_step_hafnia_less_silica_eV": -0.637, "slab_gap_eV": 2.872, "highest_filled_state_shares": {"O": 0.95, "Si": 0.0, "Hf": 0.05, "Po": 0.0, "Ti": 0.0}, "lowest_empty_state_shares": {"O": 0.48, "Si": 0.04, "Hf": 0.02, "Po": 0.44, "Ti": 0.03}, "threshold_shift_V": -0.593, "largest_force_left_eV_per_angstrom": 0.039, "dopants": {"Po": {"effective_coordination_number": 3.89, "oxygen_bond_angstrom": 2.103, "share_of_its_oxygens_on_Si": 0.29, "share_of_its_oxygens_on_Hf": 0.59}, "Ti": {"effective_coordination_number": 4.21, "oxygen_bond_angstrom": 1.865, "share_of_its_oxygens_on_Si": 0.06, "share_of_its_oxygens_on_Hf": 0.75}}, "Si_O_Si_bridges": 45, "oxygens_on_one_Si": 6, "O_O_bonds": 0}, "structure_from_the_learned_potentials": {"cell_angstrom": [10.5, 10.5, 29.0], "elements": "O Si O O Si Si O O O O O Si O Si O Si O O Si O O O O Si Si O Si O Si O Si O O O Si Si O O Si O O O Si O Si O Si Si Si O O O Si Si O O O Si O O O O O O O Si O O O O O O O O O Hf Hf O O O O O O O O Hf O O O O O O O Hf O O O O O O Hf Hf O O O O Hf O Hf Hf O O O Hf Hf O O O O Hf O O O Hf O Hf O O O Hf Hf Hf O Hf O Hf O Hf Hf Hf Hf O O Hf Po Ti O O O O Ti O Po O Po O Ti O Ti Po O O O O O O O O", "tags": "100000110010011000101101101111001010101110010001001100001110001000001010212211122222122112221212211112211111122111121221112122222222221111221111111111111111111111111111", "positions_angstrom": [[8.299, 9.415, 9.56], [5.124, 1.172, 6.151], [5.323, 3.706, 8.489], [8.865, 1.651, 5.854], [7.66, 2.62, 6.373], [10.136, 1.412, 6.824], [1.75, 7.862, 15.728], [4.008, 0.51, 10.158], [8.237, 4.099, 6.121], [4.528, 6.225, 8.495], [10.278, 9.166, 11.68], [8.641, 9.618, 7.981], [7.549, 8.554, 5.129], [4.193, 2.824, 13.109], [2.883, 3.25, 12.219], [0.167, 6.698, 8.515], [8.772, 8.165, 7.279], [3.753, 8.69, 8.956], [3.003, 10.061, 9.331], [9.89, 0.076, 7.702], [1.563, 2.652, 9.888], [6.058, 5.052, 15.948], [0.75, 8.021, 7.719], [0.406, 7.643, 11.675], [0.567, 10.472, 11.158], [2.434, 0.303, 8.015], [7.116, 8.847, 10.528], [1.785, 7.423, 12.425], [2.219, 3.795, 10.845], [3.34, 4.476, 9.928], [5.025, 7.752, 8.54], [9.002, 6.321, 5.311], [6.151, 1.902, 10.259], [10.246, 2.674, 7.853], [9.867, 4.448, 11.299], [6.013, 2.256, 8.686], [8.643, 5.525, 10.942], [3.163, 4.462, 7.092], [0.025, 2.36, 9.458], [9.414, 3.829, 12.715], [7.598, 7.893, 11.726], [3.552, 1.296, 5.771], [1.809, 5.321, 6.79], [8.808, 4.471, 15.522], [9.44, 5.14, 6.339], [1.423, 5.681, 8.342], [2.34, 0.419, 6.405], [8.33, 6.558, 12.173], [8.935, 7.883, 5.67], [7.305, 10.165, 7.256], [1.778, 9.806, 10.319], [9.819, 6.879, 12.702], [4.047, 4.688, 8.484], [1.264, 8.144, 6.17], [5.156, 1.198, 7.789], [0.493, 4.634, 6.069], [6.177, 7.909, 9.625], [5.266, 0.775, 11.097], [9.518, 3.414, 10.116], [9.471, 5.82, 7.817], [0.996, 1.225, 5.999], [10.416, 8.448, 5.266], [8.492, 2.014, 16.813], [2.024, 6.709, 5.923], [6.22, 2.295, 5.661], [6.49, 9.203, 6.208], [7.465, 2.416, 7.977], [5.609, 8.139, 7.064], [0.099, 7.129, 10.091], [2.268, 9.375, 5.883], [10.209, 0.923, 10.143], [5.518, 10.246, 5.474], [4.323, 5.072, 23.821], [2.843, 5.089, 19.924], [6.808, 10.321, 22.053], [8.282, 3.321, 23.44], [9.477, 6.634, 19.691], [1.002, 4.806, 16.168], [2.978, 6.832, 17.977], [1.558, 3.318, 22.054], [4.325, 8.57, 23.817], [6.805, 3.322, 22.057], [9.53, 3.33, 21.853], [4.326, 1.571, 23.818], [1.225, 1.677, 16.367], [5.693, 5.072, 22.348], [4.283, 10.323, 21.86], [0.169, 6.639, 18.11], [6.254, 10.019, 11.239], [1.558, 6.818, 22.056], [1.883, 1.566, 23.868], [9.578, 1.573, 23.806], [3.153, 3.912, 17.726], [0.444, 5.068, 22.339], [5.395, 1.667, 20.172], [7.137, 8.572, 23.868], [1.882, 5.066, 23.869], [3.128, 8.628, 20.114], [9.612, 9.917, 14.99], [0.291, 3.264, 18.206], [6.672, 1.595, 18.262], [0.447, 8.567, 22.337], [4.279, 6.823, 21.862], [5.337, 5.135, 20.181], [5.639, 8.221, 20.128], [6.152, 1.163, 16.212], [4.4, 3.984, 16.16], [7.359, 2.131, 13.75], [10.129, 3.15, 16.201], [0.448, 1.567, 22.336], [7.138, 1.57, 23.867], [0.174, 1.418, 20.171], [1.008, 0.836, 12.458], [3.93, 10.425, 19.728], [4.261, 3.495, 19.61], [1.883, 8.569, 23.868], [8.199, 7.507, 18.295], [6.807, 6.821, 22.058], [1.56, 10.318, 22.051], [7.952, 0.85, 15.18], [0.961, 4.759, 11.286], [3.868, 2.714, 14.685], [9.576, 5.073, 23.813], [9.427, 3.42, 19.784], [9.578, 8.57, 23.808], [8.284, 6.819, 23.441], [4.278, 3.326, 21.862], [9.53, 6.822, 21.852], [7.136, 5.071, 23.871], [3.028, 3.317, 23.446], [8.284, 10.319, 23.438], [5.695, 1.57, 22.346], [9.533, 10.322, 21.852], [3.03, 10.317, 23.444], [0.328, 5.095, 20.19], [3.948, 6.835, 19.828], [10.278, 10.335, 18.159], [1.591, 5.225, 18.295], [3.03, 6.817, 23.446], [5.696, 8.571, 22.346], [1.277, 1.168, 18.317], [7.684, 9.657, 16.807], [8.333, 5.006, 19.539], [6.601, 8.704, 18.488], [7.296, 3.495, 12.341], [9.5, 10.271, 19.866], [5.496, 3.162, 17.951], [5.116, 8.258, 17.066], [8.105, 2.053, 19.528], [4.782, 1.412, 12.489], [3.157, 8.552, 16.882], [7.425, 5.642, 13.213], [9.386, 8.427, 16.691], [7.782, 10.009, 19.473], [1.702, 6.148, 14.602], [2.583, 9.996, 17.959], [5.544, 9.909, 15.88], [5.333, 3.969, 12.918], [7.548, 5.615, 15.174], [0.898, 0.43, 14.543], [6.587, 9.888, 14.485], [9.962, 1.868, 14.57], [10.242, 8.603, 20.236], [5.393, 10.433, 18.303], [3.523, 5.569, 15.172], [2.871, 1.643, 19.507], [3.746, 9.703, 15.541], [8.22, 7.247, 15.497]]}, "structure_after_r2SCAN": {"cell_angstrom": [10.5, 10.5, 29.0], "elements": "O Si O O Si Si O O O O O Si O Si O Si O O Si O O O O Si Si O Si O Si O Si O O O Si Si O O Si O O O Si O Si O Si Si Si O O O Si Si O O O Si O O O O O O O Si O O O O O O O O O Hf Hf O O O O O O O O Hf O O O O O O O Hf O O O O O O Hf Hf O O O O Hf O Hf Hf O O O Hf Hf O O O O Hf O O O Hf O Hf O O O Hf Hf Hf O Hf O Hf O Hf Hf Hf Hf O O Hf Po Ti O O O O Ti O Po O Po O Ti O Ti Po O O O O O O O O", "tags": "100000110010011000101101101111001010101110010001001100001110001000001010212211122222122112221212211112211111122111121221112122222222221111221111111111111111111111111111", "positions_angstrom": [[8.285, 9.453, 9.557], [5.124, 1.172, 6.151], [5.323, 3.706, 8.489], [8.865, 1.651, 5.854], [7.66, 2.62, 6.373], [10.136, 1.412, 6.824], [1.464, 7.949, 15.484], [3.965, 0.525, 10.139], [8.237, 4.099, 6.121], [4.528, 6.225, 8.495], [10.266, 9.219, 11.691], [8.641, 9.618, 7.981], [7.549, 8.554, 5.129], [4.122, 2.873, 13.043], [2.806, 3.324, 12.188], [0.167, 6.698, 8.515], [8.772, 8.165, 7.279], [3.753, 8.69, 8.956], [2.985, 10.049, 9.324], [9.89, 0.076, 7.702], [1.515, 2.692, 9.868], [5.817, 5.274, 15.844], [0.75, 8.021, 7.719], [0.367, 7.691, 11.628], [0.57, 10.508, 11.135], [2.434, 0.303, 8.015], [7.093, 8.889, 10.512], [1.751, 7.435, 12.354], [2.159, 3.844, 10.812], [3.315, 4.488, 9.91], [5.025, 7.752, 8.54], [9.002, 6.321, 5.311], [6.12, 1.911, 10.26], [10.246, 2.674, 7.853], [9.791, 4.504, 11.256], [6.013, 2.256, 8.686], [8.595, 5.598, 10.866], [3.163, 4.462, 7.092], [-0.019, 2.378, 9.459], [9.304, 3.935, 12.673], [7.613, 7.988, 11.723], [3.552, 1.296, 5.771], [1.809, 5.321, 6.79], [8.508, 4.507, 15.352], [9.44, 5.14, 6.339], [1.423, 5.681, 8.342], [2.34, 0.419, 6.405], [8.282, 6.607, 12.122], [8.935, 7.883, 5.67], [7.305, 10.165, 7.256], [1.739, 9.782, 10.28], [9.784, 6.9, 12.642], [4.047, 4.688, 8.484], [1.264, 8.144, 6.17], [5.156, 1.198, 7.789], [0.493, 4.634, 6.069], [6.184, 7.912, 9.618], [5.209, 0.79, 11.092], [9.451, 3.418, 10.11], [9.471, 5.82, 7.817], [0.996, 1.225, 5.999], [10.416, 8.448, 5.266], [8.305, 2.041, 16.562], [2.024, 6.709, 5.923], [6.22, 2.295, 5.661], [6.49, 9.203, 6.208], [7.465, 2.416, 7.977], [5.609, 8.139, 7.064], [0.055, 7.177, 10.061], [2.268, 9.375, 5.883], [10.179, 0.937, 10.126], [5.518, 10.246, 5.474], [4.054, 5.163, 23.548], [2.568, 5.188, 19.676], [6.538, 10.412, 21.781], [8.013, 3.412, 23.168], [9.196, 6.707, 19.441], [0.744, 4.874, 15.932], [2.714, 6.909, 17.7], [1.288, 3.409, 21.782], [4.056, 8.661, 23.545], [6.535, 3.413, 21.785], [9.261, 3.421, 21.58], [4.056, 1.662, 23.545], [1.06, 1.759, 16.132], [5.423, 5.163, 22.075], [4.013, 10.414, 21.588], [-0.114, 6.734, 17.834], [6.202, 10.042, 11.199], [1.288, 6.909, 21.784], [1.614, 1.657, 23.595], [9.308, 1.664, 23.534], [2.891, 3.99, 17.513], [0.175, 5.159, 22.067], [5.145, 1.737, 19.893], [6.868, 8.663, 23.596], [1.613, 5.157, 23.597], [2.83, 8.701, 19.847], [9.45, 9.934, 14.824], [0.042, 3.32, 17.942], [6.414, 1.649, 18.042], [0.178, 8.658, 22.065], [4.01, 6.914, 21.59], [5.071, 5.223, 19.896], [5.355, 8.355, 19.844], [5.962, 1.244, 15.969], [4.202, 4.122, 16.016], [7.248, 2.075, 13.471], [9.889, 3.197, 15.931], [0.178, 1.658, 22.064], [6.869, 1.661, 23.595], [-0.09, 1.509, 19.906], [1.061, 0.886, 12.391], [3.681, 10.47, 19.472], [4.002, 3.582, 19.37], [1.614, 8.66, 23.596], [7.932, 7.601, 18.074], [6.537, 6.912, 21.786], [1.291, 10.41, 21.779], [7.765, 0.826, 14.986], [0.889, 4.803, 11.23], [3.768, 2.776, 14.603], [9.307, 5.164, 23.541], [9.164, 3.505, 19.522], [9.308, 8.66, 23.536], [8.014, 6.91, 23.169], [4.008, 3.417, 21.59], [9.261, 6.913, 21.58], [6.866, 5.162, 23.598], [2.759, 3.408, 23.174], [8.014, 10.41, 23.166], [5.426, 1.661, 22.074], [9.264, 10.413, 21.58], [2.761, 10.408, 23.171], [0.063, 5.181, 19.906], [3.671, 6.918, 19.569], [10.03, 10.435, 17.897], [1.308, 5.3, 18.045], [2.76, 6.908, 23.174], [5.426, 8.662, 22.073], [1.033, 1.274, 18.094], [7.457, 9.706, 16.552], [8.073, 5.086, 19.247], [6.334, 8.798, 18.196], [7.209, 3.555, 12.223], [9.216, 10.377, 19.598], [5.25, 3.241, 17.712], [4.839, 8.355, 16.778], [7.846, 2.148, 19.283], [4.676, 1.445, 12.447], [2.89, 8.63, 16.635], [7.295, 5.719, 13.087], [9.213, 8.506, 16.543], [7.487, 10.157, 19.156], [1.48, 6.206, 14.398], [2.316, 10.06, 17.695], [5.248, 10.025, 15.623], [5.275, 3.996, 12.823], [7.328, 5.744, 15.047], [0.738, 0.449, 14.442], [6.315, 9.942, 14.246], [9.809, 1.889, 14.336], [9.945, 8.707, 19.945], [5.106, 10.51, 17.998], [3.288, 5.646, 14.948], [2.622, 1.697, 19.27], [3.454, 9.803, 15.262], [8.169, 7.314, 15.27]]}, "run_times": ["melt and quench of 2 cells with the learned potential PET-MAD, 64 runs (168 atoms): 2,137 to 4,847 s each on 4 vCPUs (AMD EPYC, Intel Xeon).", "r²SCAN relaxation, 127 runs (168 atoms): 443 to 2,405 s each on 16 vCPUs (AMD EPYC, Intel Xeon).", "HSE06 single point, 4 runs (168 atoms): 873 to 1,854 s each on 16 vCPUs (AMD EPYC, Intel Xeon)."]}